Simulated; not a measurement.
{"formula": "Cs2LiYCl6", "space_group": "Fm-3m", "property": "Seebeck coefficient against doping and temperature", "of": {"carriers": "electrons"}, "method": {"name": "Boltzmann equation at a constant relaxation time, on r²SCAN's bands with spin–orbit coupling and without rVV10", "program": "The DFT code and BoltzTraP2 26.3.1", "known_error": "In our only tests with gaps over 1 eV in r²SCAN, on three oxides and TiCoSb, whose gaps reach 2.2 eV, it fell short of all 14 measured coefficients, typically by a third."}, "notes": ["BoltzTraP2 interpolated the bands from 33 k-points that symmetry leaves distinct, and misses further points near the edges by about 1 meV.", "Each mass is that of one parabolic band with as many electrons and the same conductivity or Seebeck coefficient.", "While one sign of carrier conducts, the coefficient depends on how the relaxation time changes with energy, and not on its length. The second set of values has scattering in proportion to the density of states, which in doped crystals missed measurements by more, nearly always falling short, and sometimes had the wrong sign.", "Doping only moves the Fermi level in the static crystal's bands, which is crude at 10²¹ per cm³. Phonon drag and polarons are left out, and whether the crystal can be so doped or so heated isn't calculated.", "The remaining notes are on the crystal's structure and ground state.", "The gap of a halide in r²SCAN+rVV10 is typically 25 to 35% too narrow, by our tests."], "caution": "Some of these results are doubtful; see the notes after them.", "structure": {"cell": {"a": 10.387}, "sites": [["Cs", "8c", 0.25, 0.25, 0.25], ["Li", "4a", 0, 0, 0], ["Y", "4b", 0.5, 0.5, 0.5], ["Cl", "24e", 0.2474, 0, 0]], "relaxed_in": "r²SCAN+rVV10", "starting_structure": "a measured one from the Crystallography Open Database"}, "values": {"net_doping_per_cm3": [1e+18, 1e+19, 1e+20, 1e+21], "seebeck_coefficient_microvolt_per_K": {"300 K": [-647, -449, -259, -108], "600 K": [-750, -552, -355, -170], "900 K": [-796, -597, -399, -205]}, "seebeck_coefficient_with_scattering_by_density_of_states_microvolt_per_K": {"300 K": [-562, -365, -180, -46], "600 K": [-671, -473, -278, -104], "900 K": [-732, -534, -337, -151]}, "conductivity_over_relaxation_time_1e18_per_ohm_m_s": {"300 K": [0.016, 0.16, 1.6, 14], "600 K": [0.013, 0.13, 1.2, 11], "900 K": [0.0097, 0.097, 0.96, 8.8]}, "fermi_level_above_the_conduction_band_bottom_eV": {"300 K": [-0.12, -0.06, 0.0, 0.1], "600 K": [-0.32, -0.2, -0.08, 0.06], "900 K": [-0.54, -0.36, -0.18, 0.01]}, "conductivity_mass_in_electron_masses": {"300 K": [1.8, 1.8, 1.8, 2.1], "600 K": [2.3, 2.3, 2.3, 2.6], "900 K": [2.9, 2.9, 2.9, 3.2]}, "seebeck_mass_in_electron_masses": {"300 K": [3.3, 3.3, 3.4, 4.0], "600 K": [3.6, 3.6, 3.7, 3.7], "900 K": [3.5, 3.5, 3.5, 3.4]}, "highest_power_factor_over_relaxation_time_1e10_W_per_m_K2_s": {"300 K": 16, "600 K": 32, "900 K": 37}, "doping_at_that_power_factor_per_cm3": {"300 K": 8e+20, "600 K": 1e+21, "900 K": 1e+21}, "seebeck_coefficient_at_that_power_factor_microvolt_per_K": {"300 K": -121, "600 K": -170, "900 K": -205}, "gap_of_these_bands_eV": 5.4}, "ground_state": {"method": "r²SCAN+rVV10", "program": "dft", "energy_above_hull_meV_per_atom": 0, "magnetic_order": "none"}, "notes_on_the_results": {"notes": ["The bands have a gap of 5.40 eV, against a gap of 5.44 eV without spin–orbit coupling.", "Within 0.3 eV of their bottom, the conduction bands have minima at Γ (one valley, shared by 2 bands) and at Γ (one valley, 0.05 eV higher).", "The highest power factor is sought among the dopings of 10¹⁷ to 10²¹ per cm³ that give the coefficient the carriers' own sign, and leave the Fermi level within 0.5 eV of the gap. At 600 and 900 K it is still rising at one of those limits."]}, "run_times": {"this_property": ["r²SCAN single point, 2 runs (10 atoms): 5 s (5×5×5 k-mesh) and 6 s (3×3×3 k-mesh) on 4 vCPUs (AMD EPYC).", "r²SCAN single point with band energies, 2 runs (10 atoms, 3×3×3 k-mesh): 5 s (bands at 2 k-points) and 7 s (bands at 20 k-points) on 4 vCPUs (AMD EPYC).", "r²SCAN+SOC single point with band energies (10 atoms, 3×3×3 k-mesh, bands at 10 k-points): 16 s on 4 vCPUs (AMD EPYC).", "r²SCAN+SOC single point with band energies (10 atoms, 3×3×3 k-mesh, bands at 43 k-points): 13 s on 16 vCPUs (AMD EPYC).", "BoltzTraP2, band interpolation and Boltzmann transport (10 atoms, 14 bands, 33 irreducible k-points): 7 s on 4 vCPUs (AMD EPYC).", "BoltzTraP2, band interpolation and search for valleys (10 atoms, 14 bands, 33 irreducible k-points): 3 s on 4 vCPUs (AMD EPYC).", "Together these used 6.7 vCPU-minutes."]}}